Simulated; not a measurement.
{"formula": "HfZrTiNi2Pd2As4", "space_group": "Pm", "property": "electric field gradients and quadrupole couplings", "method": {"name": "r²SCAN", "program": "our DFT code", "known_error": "In our tests on 74 crystals, 83 quadrupole couplings of various elements lay typically 10% from the measured ones, and within 25% four times in five, though small ones can be far off."}, "notes": ["The gradients are for atoms at rest. Vzz is the tensor's principal value of largest size. A coupling is the size of eQVzz/h, for the isotope's tabulated quadrupole moment Q (Stone, IAEA, INDC(NDS)-0833, 2021). A site's number counts its element's sites in the structure's order.", "Spin–orbit coupling is left out, which can move the gradients at and beside Hf. In our tests it moved some heavy elements' by next to nothing, and Bi's in Bi₂Se₃ by over half."], "caution": "Some of these results are doubtful; see the notes after them.", "structure": {"cell": {"a": 6.398, "b": 3.816, "c": 7.461, "beta": 91.08}, "sites": [["Hf", "1a", 0, 0, 0], ["Zr", "1b", 0.4438, 0.5, 0.4982], ["Ti", "1b", 0.9388, 0.5, 0.636], ["Ni", "1a", 0.6125, 0, 0.7615], ["Ni", "1b", 0.3252, 0.5, 0.8673], ["Pd", "1a", 0.1235, 0, 0.3739], ["Pd", "1b", 0.8373, 0.5, 0.2467], ["As", "1a", 0.231, 0, 0.7016], ["As", "1a", 0.7307, 0, 0.4588], ["As", "1b", 0.2601, 0.5, 0.1731], ["As", "1b", 0.7028, 0.5, 0.925]], "relaxed_in": "r²SCAN", "starting_structure": "a calculated one from the Open Quantum Materials Database"}, "values": {"sites": {"Hf": {"Vzz_1e21_V_per_m2": -12.1, "asymmetry": 0.78, "isotope": "177Hf", "quadrupole_coupling_size_MHz": 985, "highest_NQR_line_MHz": 197}, "Zr": {"Vzz_1e21_V_per_m2": -1.44, "asymmetry": 0.0, "isotope": "91Zr", "quadrupole_coupling_size_MHz": 6.15, "highest_NQR_line_MHz": 1.84}, "Ti": {"Vzz_1e21_V_per_m2": -1.46, "asymmetry": 0.71, "isotope": "49Ti", "quadrupole_coupling_size_MHz": 8.72, "highest_NQR_line_MHz": 1.77}, "Ni1": {"Vzz_1e21_V_per_m2": 1.31, "asymmetry": 0.12, "isotope": "61Ni", "quadrupole_coupling_size_MHz": 5.13, "highest_NQR_line_MHz": 2.57}, "Ni2": {"Vzz_1e21_V_per_m2": -1.86, "asymmetry": 0.19, "isotope": "61Ni", "quadrupole_coupling_size_MHz": 7.28, "highest_NQR_line_MHz": 3.66}, "Pd1": {"Vzz_1e21_V_per_m2": null}, "Pd2": {"Vzz_1e21_V_per_m2": null}, "As1": {"Vzz_1e21_V_per_m2": 4.96, "asymmetry": 0.42, "Vzz_axis": "at 56° to its shortest bond (to Ni)", "isotope": "75As", "quadrupole_coupling_size_MHz": 37.3, "highest_NQR_line_MHz": 19.2}, "As2": {"Vzz_1e21_V_per_m2": 11.6, "asymmetry": 0.24, "Vzz_axis": "towards a neighbouring Ni", "isotope": "75As", "quadrupole_coupling_size_MHz": 87.6, "highest_NQR_line_MHz": 44.2}, "As3": {"Vzz_1e21_V_per_m2": -15.1, "asymmetry": 0.78, "Vzz_axis": "at 42° to its shortest bond (to Ni)", "isotope": "75As", "quadrupole_coupling_size_MHz": 114, "highest_NQR_line_MHz": 62.5}, "As4": {"Vzz_1e21_V_per_m2": -3.81, "asymmetry": 0.12, "Vzz_axis": "along b", "isotope": "75As", "quadrupole_coupling_size_MHz": 28.6, "highest_NQR_line_MHz": 14.4}}}, "ground_state": {"method": "r²SCAN", "program": "our DFT code", "energy_above_hull_meV_per_atom": 27, "magnetic_order": "none"}, "notes_on_the_results": {"notes": ["In 10²¹ V/m², Vzz comes out as +3.01 (asymmetry 0.23) at Pd1 and −4.39 (asymmetry 0.30) at Pd2. That isn't given as a value, since it's what is left of large parts that cancel, on which our codes have disagreed.", "By Löwdin's projections, As1's p orbital along the axis of Vzz holds 1.30 electrons, and the two across it 1.33 each on average; As2's p orbital along the axis of Vzz holds 1.23 electrons, and the two across it 1.33 each on average; As3's p orbital along the axis of Vzz holds 1.36 electrons, and the two across it 1.20 each on average. These counts move charge from anions to cations, so they compare only between sites with like neighbours, and to about 0.03 electron. In our tests an imbalance of under 0.2 electron followed the gradient poorly.", "The gradient at Ni1 and Ni2 is less sure than the known error says. In our repeats of gradients over 0.3 × 10²¹ V/m² that passed our other checks, our DFT code's and VASP's sizes differed by over a quarter at 17 of 48 sites of Ni and 12 of 44 of Ir, against 4% of all others.", "At Hf, Zr, Ti, Ni1 and Ni2, a coarser mesh of k-points may change the gradient by up to a quarter, or by 0.04 × 10²¹ V/m² where it is small."]}, "run_times": {"this_property": ["Our DFT code, r²SCAN single point with electric field gradients, 2 runs (11 atoms): 43 s (1,008 k-points) and 43 s (480 k-points) on 16 vCPUs.", "Our DFT code, r²SCAN single point (11 atoms, 480 k-points): 74 s on 16 vCPUs (Intel Xeon).", "Together these used 43 vCPU-minutes."]}}